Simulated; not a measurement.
{"material": "amorphous Al₂Zr₂O₇ on monolayer WS₂", "family": "amorphous insulators on monolayer channels", "design": {"channel": "WS2", "host": "Al", "guest": "Zr", "share": 0.5, "nitrogen": 0}, "what": "one periodic stack of amorphous Al₂Zr₂O₇ and monolayer WS₂, with two interfaces", "formula": "Al22W12Zr22H8O81S24", "method": "A stack is periodic, with one perfect trigonal prismatic sheet of 12 formula units between the two faces of a film of the insulator. The film was melted and quenched alone by the learned potential PET-MAD, with every mass set to 25 u, and four hydrogens on each face, which extra anions balance (two H₂O in an oxide). Restraints kept it within 21 Å, the anions apart, and each hydrogen on an anion near its face. That potential, with D3's dispersion, laid the sheet on the film and set the stack's height. Then r²SCAN+rVV10 relaxed its atoms for up to about eight steps at Γ, and r²SCAN at one other k-point lined up the sheet and the film's middle by the potentials at their atoms. The insulator's edges are medians over 6 cells of the glass alone, which PET-MAD quenched and r²SCAN relaxed. They are from PBE0 with 1/ε∞ of exact exchange, in one snapshot of PET-MAD's zero-point and 300 K vibrations. The sheet is cut from the 2H crystal, as r²SCAN+rVV10 relaxes that. Its edges are the free sheet's in HSE06, each moved as spin–orbit coupling moves r²SCAN's. The code is our DFT code, but for the crystal, the spin–orbit shifts and the glass's ε∞, which are VASP's.", "check_against_measurements": {"summary": "This method failed its check, against 20 barriers for holes by photoemission on MoS₂ and WS₂ of one or more layers. A change of insulator was 1.31 eV off (root mean square), where 0.5 was allowed and predicting no change gives 1.28. The values were 1.0 eV off, and the worst, one each of TiO₂ and ZnO, 2.5 eV. Three changes of channel on silica were 0.95 eV off, against 0.57. Six conduction edges by internal photoemission were from 0.4 eV too low to 1.4 eV too high. These figures are from before hydrogen was tethered to the anions in the melt. The channel's gap, which the barrier for electrons subtracts, is unchecked, as are the density, the permittivity and the bonds.", "properties": {}}, "caveats": ["The barriers rest on the dipoles of the film's faces, which the potential and the assumed amount of hydrogen set, and the standard errors leave that out. The potential feels no long-range field, and nothing keeps a film unpolarised. So a stack's barriers are for the film's middle, between faces whose own can differ by 2 eV. An insulator that is grown on a sheet may meet it quite differently, and its screening of the sheet's gap isn't included.", "A stack has a gap if r²SCAN gives it over 0.3 eV at its one k-point. The others are averaged in, and the mean is unsound if they are the majority.", "By our own rule, a cell is partly crystallised if its cations' strongest Bragg peak is over half a perfect crystal's. Glassy ones have 0.15 to 0.4 of it, and some lie between.", "The hybrid's gaps of these glasses can miss those of real films by about 2 eV either way. Silica's is 9.9 eV against a measured 8.9 (Afanas'ev and Stesmans, 2000).", "The quick quench leaves defects in some films, such as molecules of water, or silicon with under four anions."], "against_photoemission": "This very pair wasn't compared. In the check's Al₂O₃ on monolayer WS₂, the barrier for holes is 0.32 eV above one group's measured value. In the check's ZrO₂ on monolayer WS₂, the barrier for holes is 0.57 eV below one group's measured value. This design may miss by another amount.", "this_stack": {"electron_barrier_ev": 1.381, "hole_barrier_ev": 2.861, "r2scan_gap_at_one_k_point_ev": 2.452}, "mean_of_all_stacks": {"electron_barrier_ev": 1.801, "hole_barrier_ev": 2.442, "percent_with_a_gap": 100.0}, "partly_crystallised": false, "strongest_bragg_peak_of_the_cations": 0.31, "closest_pair_across_without_hydrogen": {"atoms": "S–O", "angstrom": 2.88}, "hydrogens_on_no_anion": 0, "oxygens_with_two_or_more_hydrogens": 1, "quench_ps": 14.1, "structure_from_learned_potential": {"lattice_angstrom": [[10.97, 0.0, 0.0], [-5.485, 9.5, 0.0], [0.0, 0.0, 24.212]], "sites_fractional": [["W", 0.1675, 0.6612, 0.0631], ["S", 0.8358, 0.3301, 0.0006], ["S", 0.8339, 0.3277, 0.1287], ["W", 0.3341, 0.9949, 0.0626], ["S", 0.0009, 0.6609, 0.9988], ["S", 0.0013, 0.6624, 0.1279], ["W", 0.167, 0.1601, 0.0632], ["S", 0.8344, 0.8279, 0.9986], ["S", 0.8339, 0.8272, 0.128], ["W", 0.3344, 0.4946, 0.063], ["S", 0.0005, 0.1622, 0.9993], ["S", 0.0009, 0.1608, 0.1281], ["W", 0.5015, 0.8275, 0.0626], ["S", 0.1668, 0.4938, 0.9989], ["S", 0.1689, 0.496, 0.128], ["W", 0.5001, 0.3264, 0.0627], ["S", 0.1672, 0.9948, 0.9982], ["S", 0.1682, 0.9943, 0.1276], ["W", 0.6676, 0.6617, 0.0632], ["S", 0.3333, 0.3272, 0.9986], ["S", 0.3343, 0.3274, 0.1271], ["W", 0.8342, 0.9941, 0.0633], ["S", 0.5011, 0.6601, 0.9981], ["S", 0.5009, 0.6612, 0.1275], ["W", 0.6678, 0.1613, 0.0635], ["S", 0.3339, 0.8271, 0.9982], ["S", 0.3356, 0.829, 0.1266], ["W", 0.8356, 0.4952, 0.0642], ["S", 0.5023, 0.1617, 0.9981], ["S", 0.5005, 0.1612, 0.1274], ["W", 0.0013, 0.8283, 0.0632], ["S", 0.6701, 0.495, 0.9999], ["S", 0.6656, 0.4929, 0.1268], ["W", 0.0013, 0.3283, 0.0641], ["S", 0.6686, 0.9955, 0.9985], ["S", 0.6672, 0.9942, 0.1276], ["Al", 0.9385, 0.041, 0.7342], ["O", 0.6908, 0.1255, 0.6267], ["O", 0.764, 0.941, 0.6186], ["O", 0.4296, 0.4127, 0.6795], ["O", 0.1597, 0.4996, 0.71], ["Al", 0.7396, 0.225, 0.3867], ["O", 0.0365, 0.5436, 0.8498], ["O", 0.4561, 0.5821, 0.4869], ["O", 0.3396, 0.3192, 0.7887], ["O", 0.3126, 0.781, 0.778], ["Zr", 0.8308, 0.6963, 0.2932], ["Al", 0.6844, 0.4301, 0.4013], ["O", 0.1119, 0.1474, 0.755], ["Al", 0.231, 0.1049, 0.4875], ["O", 0.9235, 0.7649, 0.8376], ["Al", 0.7965, 0.7673, 0.7971], ["O", 0.1161, 0.4256, 0.4621], ["O", 0.7624, 0.5824, 0.3613], ["Al", 0.6019, 0.5465, 0.5162], ["Zr", 0.018, 0.54, 0.4508], ["Zr", 0.7693, 0.7751, 0.6576], ["O", 0.798, 0.4787, 0.7969], ["Zr", 0.8006, 0.0005, 0.372], ["O", 0.2243, 0.3652, 0.3558], ["O", 0.2516, 0.9525, 0.4704], ["Al", 0.5271, 0.765, 0.5081], ["O", 0.9778, 0.6924, 0.4839], ["O", 0.4136, 0.9722, 0.3431], ["Zr", 0.379, 0.7975, 0.3784], ["O", 0.8352, 0.4064, 0.4093], ["O", 0.0153, 0.064, 0.3516], ["Zr", 0.6205, 0.675, 0.3895], ["O", 0.9042, 0.1392, 0.5475], ["O", 0.5231, 0.44, 0.8886], ["O", 0.2607, 0.1024, 0.3319], ["O", 0.0426, 0.9862, 0.4896], ["O", 0.1998, 0.2966, 0.5218], ["O", 0.7627, 0.8144, 0.3267], ["Al", 0.4443, 0.1437, 0.3296], ["Zr", 0.3174, 0.2134, 0.7164], ["O", 0.415, 0.8108, 0.4655], ["O", 0.0781, 0.1587, 0.8675], ["Zr", 0.1897, 0.5655, 0.7951], ["O", 0.5505, 0.9507, 0.7084], ["O", 0.6946, 0.5648, 0.2406], ["Zr", 0.5499, 0.8275, 0.7761], ["Al", 0.1524, 0.2688, 0.8126], ["Zr", 0.2945, 0.8176, 0.5287], ["O", 0.666, 0.7256, 0.5391], ["O", 0.6566, 0.9534, 0.524], ["Al", 0.531, 0.4363, 0.2675], ["Zr", 0.2924, 0.4279, 0.4437], ["Zr", 0.3528, 0.5706, 0.6704], ["O", 0.0275, 0.3299, 0.7833], ["O", 0.9103, 0.8258, 0.5862], ["O", 0.8477, 0.3591, 0.7158], ["O", 0.0235, 0.8473, 0.2696], ["O", 0.152, 0.8524, 0.5724], ["Al", 0.0884, 0.9508, 0.3284], ["O", 0.2681, 0.2241, 0.4314], ["Al", 0.7496, 0.3648, 0.5656], ["Zr", 0.5497, 0.8996, 0.6221], ["O", 0.3229, 0.6616, 0.3044], ["O", 0.5891, 0.8507, 0.3773], ["Al", 0.9522, 0.6307, 0.8212], ["O", 0.4222, 0.7453, 0.5667], ["Al", 0.9963, 0.3339, 0.7027], ["Zr", 0.8363, 0.9188, 0.523], ["O", 0.6307, 0.2063, 0.5227], ["O", 0.6013, 0.4954, 0.4446], ["Zr", 0.8676, 0.556, 0.7014], ["O", 0.8844, 0.1436, 0.6994], ["Zr", 0.4523, 0.5018, 0.8291], ["O", 0.3974, 0.6002, 0.3903], ["O", 0.7472, 0.5164, 0.5381], ["O", 0.2419, 0.9893, 0.6947], ["Al", 0.0677, 0.8557, 0.4501], ["O", 0.4259, 0.9782, 0.584], ["O", 0.5025, 0.2705, 0.2779], ["Zr", 0.079, 0.3816, 0.552], ["Al", 0.4859, 0.1528, 0.5663], ["O", 0.4962, 0.211, 0.7222], ["O", 0.8844, 0.3537, 0.5236], ["O", 0.0334, 0.8335, 0.3814], ["O", 0.6214, 0.6946, 0.8189], ["O", 0.3292, 0.7471, 0.6596], ["Al", 0.19, 0.1962, 0.3648], ["Al", 0.7555, 0.1462, 0.5086], ["O", 0.8128, 0.2445, 0.8913], ["O", 0.778, 0.131, 0.4373], ["O", 0.528, 0.8726, 0.8523], ["O", 0.3388, 0.1691, 0.5468], ["O", 0.6913, 0.1479, 0.7867], ["O", 0.8813, 0.4794, 0.6179], ["O", 0.5204, 0.5295, 0.3268], ["Zr", 0.9561, 0.6567, 0.5707], ["Al", 0.856, 0.1311, 0.6232], ["Zr", 0.2188, 0.7977, 0.7086], ["Zr", 0.8456, 0.3244, 0.8169], ["O", 0.5865, 0.2475, 0.3806], ["Al", 0.5603, 0.43, 0.6318], ["Al", 0.302, 0.3118, 0.5801], ["O", 0.169, 0.6737, 0.4066], ["O", 0.7867, 0.9144, 0.7686], ["O", 0.1647, 0.7173, 0.2405], ["O", 0.3683, 0.4442, 0.2504], ["Zr", 0.6474, 0.1671, 0.709], ["O", 0.1209, 0.6042, 0.5386], ["O", 0.564, 0.7274, 0.6671], ["O", 0.7754, 0.8518, 0.4429], ["O", 0.962, 0.9422, 0.6823], ["O", 0.0467, 0.6529, 0.7554], ["O", 0.5899, 0.2909, 0.615], ["O", 0.2589, 0.4483, 0.6058], ["O", 0.4837, 0.4399, 0.5703], ["O", 0.7777, 0.1443, 0.3335], ["O", 0.0283, 0.7286, 0.6589], ["O", 0.7226, 0.5732, 0.6453], ["O", 0.2529, 0.4583, 0.8462], ["Zr", 0.1131, 0.9632, 0.6282], ["O", 0.2164, 0.1801, 0.6356], ["O", 0.8008, 0.6914, 0.7327], ["Al", 0.3502, 0.5175, 0.3194], ["O", 0.9954, 0.3112, 0.6282], ["O", 0.403, 0.6123, 0.7607], ["H", 0.1224, 0.7748, 0.2516], ["H", 0.2174, 0.7619, 0.2074], ["H", 0.3017, 0.3933, 0.2216], ["H", 0.2652, 0.6767, 0.2769], ["H", 0.7515, 0.1474, 0.901], ["H", 0.4741, 0.9186, 0.8584], ["H", 0.0634, 0.193, 0.9018], ["H", 0.5897, 0.4465, 0.916]]}, "structure_after_r2scan": {"lattice_angstrom": [[10.97, 0.0, 0.0], [-5.485, 9.5, 0.0], [0.0, 0.0, 24.212]], "sites_fractional": [["W", 0.2011, 0.711, 0.0606], ["S", 0.8697, 0.3793, 0.9964], ["S", 0.8678, 0.3783, 0.1259], ["W", 0.3682, 0.045, 0.0602], ["S", 0.0352, 0.7115, 0.9953], ["S", 0.034, 0.7112, 0.1251], ["W", 0.2005, 0.2099, 0.0608], ["S", 0.8683, 0.8785, 0.9954], ["S", 0.8672, 0.8762, 0.1254], ["W", 0.3677, 0.5444, 0.0605], ["S", 0.0339, 0.2113, 0.9966], ["S", 0.0345, 0.2108, 0.1259], ["W", 0.5346, 0.877, 0.0605], ["S", 0.2008, 0.5442, 0.9958], ["S", 0.2019, 0.5451, 0.1259], ["W", 0.5347, 0.3771, 0.0597], ["S", 0.201, 0.0444, 0.9955], ["S", 0.2014, 0.0436, 0.1255], ["W", 0.7011, 0.7113, 0.0598], ["S", 0.3655, 0.3765, 0.996], ["S", 0.3686, 0.377, 0.1247], ["W", 0.8677, 0.0438, 0.061], ["S", 0.5336, 0.7102, 0.9951], ["S", 0.5351, 0.7106, 0.1253], ["W", 0.7019, 0.2117, 0.0605], ["S", 0.3679, 0.8774, 0.9956], ["S", 0.3688, 0.8787, 0.1248], ["W", 0.8691, 0.5448, 0.0604], ["S", 0.5355, 0.2108, 0.995], ["S", 0.5348, 0.2116, 0.1251], ["W", 0.0344, 0.8777, 0.0603], ["S", 0.7033, 0.545, 0.9956], ["S", 0.7012, 0.5442, 0.1238], ["W", 0.0348, 0.3784, 0.0612], ["S", 0.7011, 0.0436, 0.9963], ["S", 0.7008, 0.0442, 0.1255], ["Al", 0.9309, 0.0308, 0.7341], ["O", 0.6856, 0.1159, 0.6257], ["O", 0.7576, 0.929, 0.6194], ["O", 0.4203, 0.3999, 0.6801], ["O", 0.1518, 0.4884, 0.7098], ["Al", 0.7242, 0.2045, 0.3881], ["O", 0.0312, 0.5323, 0.85], ["O", 0.4549, 0.5735, 0.4845], ["O", 0.3335, 0.3007, 0.7905], ["O", 0.3097, 0.7678, 0.7779], ["Zr", 0.812, 0.6746, 0.2943], ["Al", 0.6694, 0.4097, 0.4026], ["O", 0.1058, 0.1424, 0.7521], ["Al", 0.2203, 0.0853, 0.4875], ["O", 0.9154, 0.7527, 0.8395], ["Al", 0.7914, 0.7581, 0.7981], ["O", 0.1087, 0.4142, 0.4637], ["O", 0.7449, 0.5628, 0.3634], ["Al", 0.594, 0.533, 0.5177], ["Zr", 0.0025, 0.5211, 0.4524], ["Zr", 0.7603, 0.762, 0.6587], ["O", 0.7941, 0.4707, 0.7965], ["Zr", 0.784, 0.979, 0.3732], ["O", 0.2067, 0.3457, 0.3589], ["O", 0.2397, 0.9335, 0.4707], ["Al", 0.5204, 0.7526, 0.5087], ["O", 0.965, 0.6747, 0.4854], ["O", 0.4001, 0.9542, 0.3446], ["Zr", 0.364, 0.7797, 0.3802], ["O", 0.8212, 0.3868, 0.4097], ["O", 0.9991, 0.0445, 0.3526], ["Zr", 0.6021, 0.6531, 0.3923], ["O", 0.8963, 0.1258, 0.548], ["O", 0.528, 0.4366, 0.887], ["O", 0.2434, 0.0812, 0.3331], ["O", 0.0312, 0.9683, 0.4902], ["O", 0.1915, 0.2838, 0.5221], ["O", 0.7454, 0.7926, 0.3294], ["Al", 0.4278, 0.1241, 0.3313], ["Zr", 0.3119, 0.201, 0.7167], ["O", 0.4067, 0.7973, 0.4668], ["O", 0.0588, 0.1357, 0.8631], ["Zr", 0.1824, 0.5522, 0.7954], ["O", 0.5433, 0.9395, 0.7078], ["O", 0.6715, 0.5439, 0.243], ["Zr", 0.5416, 0.814, 0.7753], ["Al", 0.1451, 0.2562, 0.8124], ["Zr", 0.2845, 0.8005, 0.5298], ["O", 0.6565, 0.7109, 0.5428], ["O", 0.6465, 0.9399, 0.5268], ["Al", 0.5097, 0.4149, 0.2701], ["Zr", 0.2812, 0.4103, 0.4449], ["Zr", 0.3445, 0.5581, 0.6704], ["O", 0.0206, 0.3194, 0.7833], ["O", 0.9021, 0.8107, 0.5876], ["O", 0.8416, 0.3488, 0.7168], ["O", 0.004, 0.8252, 0.2706], ["O", 0.1439, 0.8396, 0.5724], ["Al", 0.0704, 0.9304, 0.3291], ["O", 0.2548, 0.2052, 0.4321], ["Al", 0.7408, 0.3507, 0.5671], ["Zr", 0.5433, 0.8877, 0.6215], ["O", 0.3014, 0.6404, 0.3063], ["O", 0.5726, 0.8299, 0.3777], ["Al", 0.9477, 0.6212, 0.8225], ["O", 0.4137, 0.7297, 0.5675], ["Al", 0.9886, 0.322, 0.7034], ["Zr", 0.8269, 0.9036, 0.525], ["O", 0.6221, 0.193, 0.5233], ["O", 0.588, 0.4732, 0.4472], ["Zr", 0.8623, 0.5466, 0.7032], ["O", 0.8721, 0.1312, 0.7005], ["Zr", 0.4454, 0.4873, 0.8279], ["O", 0.3786, 0.5823, 0.3915], ["O", 0.7381, 0.5033, 0.5406], ["O", 0.2353, 0.978, 0.6957], ["Al", 0.0559, 0.8359, 0.4505], ["O", 0.4176, 0.9643, 0.5844], ["O", 0.4849, 0.2502, 0.2798], ["Zr", 0.0712, 0.3682, 0.5531], ["Al", 0.4764, 0.1387, 0.5663], ["O", 0.493, 0.2029, 0.722], ["O", 0.8756, 0.3407, 0.5241], ["O", 0.0166, 0.8141, 0.3824], ["O", 0.6134, 0.6807, 0.816], ["O", 0.3227, 0.7353, 0.66], ["Al", 0.1739, 0.1763, 0.3658], ["Al", 0.7464, 0.1323, 0.5099], ["O", 0.8063, 0.2365, 0.8917], ["O", 0.7657, 0.1134, 0.4387], ["O", 0.528, 0.864, 0.8514], ["O", 0.3298, 0.1548, 0.5461], ["O", 0.6831, 0.1389, 0.7869], ["O", 0.8727, 0.466, 0.6194], ["O", 0.4987, 0.5038, 0.3308], ["Zr", 0.9481, 0.643, 0.5724], ["Al", 0.8491, 0.1185, 0.6239], ["Zr", 0.2146, 0.7871, 0.7092], ["Zr", 0.8387, 0.3143, 0.8171], ["O", 0.5711, 0.2272, 0.3823], ["Al", 0.5515, 0.4166, 0.6327], ["Al", 0.2931, 0.2973, 0.5802], ["O", 0.1554, 0.6604, 0.4104], ["O", 0.7803, 0.9037, 0.7686], ["O", 0.1905, 0.7438, 0.2376], ["O", 0.3474, 0.4229, 0.2539], ["Zr", 0.6421, 0.1558, 0.7089], ["O", 0.1111, 0.589, 0.5405], ["O", 0.5561, 0.7151, 0.6681], ["O", 0.7553, 0.8321, 0.4462], ["O", 0.9541, 0.9326, 0.682], ["O", 0.0434, 0.6446, 0.7568], ["O", 0.5786, 0.2765, 0.6152], ["O", 0.2505, 0.4349, 0.6059], ["O", 0.4743, 0.426, 0.5711], ["O", 0.7605, 0.1221, 0.3349], ["O", 0.0236, 0.7175, 0.6597], ["O", 0.7122, 0.5587, 0.6484], ["O", 0.2449, 0.4416, 0.8454], ["Zr", 0.105, 0.9493, 0.629], ["O", 0.2098, 0.1661, 0.6352], ["O", 0.801, 0.6854, 0.7337], ["Al", 0.3309, 0.498, 0.3215], ["O", 0.9887, 0.2975, 0.6293], ["O", 0.3935, 0.5964, 0.7605], ["H", 0.125, 0.7767, 0.2486], ["H", 0.2652, 0.8203, 0.2171], ["H", 0.2935, 0.3956, 0.2204], ["H", 0.2585, 0.6668, 0.2762], ["H", 0.751, 0.1373, 0.8995], ["H", 0.4792, 0.9138, 0.8606], ["H", 0.0439, 0.163, 0.8991], ["H", 0.6069, 0.4636, 0.9114]]}, "definitions": "The barrier for holes is the channel's valence edge less the insulator's, and that for electrons is the insulator's conduction edge less the channel's. By our own rule, the glass's valence edge passes over one filled level for every 20 anions, which in oxides usually puts it 0.2 to 0.7 eV under the highest, and with nitrogen can put it further. Its conduction edge passes over up to as many empty levels that are spread over fewer than ten atoms.", "run_times": ["r²SCAN and HSE06 on the channel in our DFT code, 2 runs (3 to 12 atoms): 22 to 28 s each on 16 vCPUs (AMD EPYC, Intel Xeon).", "melt, quench and vibrations of the glass with PET-MAD, 6 runs (110 atoms): 1,083 to 4,447 s each on 4 vCPUs (AMD EPYC, Intel Xeon).", "r²SCAN relaxation of the glass in our DFT code, 6 runs (110 atoms): 102 to 348 s each on 16 vCPUs (AMD EPYC, Intel Xeon).", "levels of the glass in our DFT code, once with HSE06 and twice with dielectric-dependent PBE0, 6 runs (110 atoms): 188 to 1,112 s each on 16 vCPUs (AMD EPYC, Intel Xeon).", "melt and quench of the film with PET-MAD, 16 runs (133 atoms): 1,001 to 3,455 s each on 4 vCPUs (AMD EPYC, Intel Xeon).", "relaxation of the sheet on the film with PET-MAD and D3, 16 runs (169 atoms): 273 to 948 s each on 4 vCPUs (AMD EPYC, Intel Xeon).", "r²SCAN+rVV10 relaxation of the stack in our DFT code, 16 runs (169 atoms): 58 to 124 s each on 16 vCPUs (AMD EPYC)."]}